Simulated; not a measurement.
{"formula": "Sr3V2O8", "space_group": "R-3m", "property": "barrier to an ion's migration", "of": {"ion": "Sr", "charge": 2, "mechanism": "interstitial", "path": "the easiest"}, "method": {"name": "a search for hops in the learned potential PET-MAD, which gave no path to be calculated in r²SCAN", "program": "UPET 0.3.1 and ASE 3.30", "known_error": "For insulators' own interstitials we have compared only four barriers with measurements, and plain r²SCAN was 0.2 to 0.4 eV too low for F in three fluorites, and 0.06 for Ag in AgBr."}, "notes": ["Within one search, any second potential only recalculates the energies, with no atom moved, and its figures aren't given here.", "The remaining notes are on the crystal's structure and ground state.", "In our tests on thirteen oxides of pentavalent V, the gap in r²SCAN was from 13% narrower than the measured one to 30% wider, and more often wider."], "values": {"barrier_eV": null}, "structure": {"cell": {"a": 5.609, "c": 20.119}, "sites": [["Sr", "3a", 0, 0, 0], ["Sr", "6c", 0, 0, 0.202], ["V", "6c", 0, 0, 0.4061], ["O", "6c", 0, 0, 0.322], ["O", "18h", 0.1659, 0.8341, 0.5652]], "relaxed_in": "r²SCAN", "starting_structure": "a measured one from the Crystallography Open Database"}, "ground_state": {"method": "r²SCAN", "program": "dft", "energy_above_hull_meV_per_atom": 0, "magnetic_order": "none"}, "notes_on_the_results": {"notes": ["No barrier is given, since in the learned potential PET-MAD the atoms round the interstitial rearrange too far for it to be followed from site to site. That rests on structures that the potential relaxed and DFT didn't."]}, "run_times": {"this_property": ["The learned potential PET-MAD, relaxations and nudged elastic bands for an interstitial's hops, unfinished (53 atoms): 88 s on 16 vCPUs (Intel Xeon)."]}}